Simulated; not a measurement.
{"formula": "BaMg2As2", "space_group": "P-3m1", "property": "Bader charges", "method": {"name": "r²SCAN+rVV10, with Bader's analysis of the density", "program": "our DFT code", "known_error": "In our tests on over 100 crystals, our DFT code's and VASP's mean charges of an element differed by 0.01 e in the median, and by about 0.3 e at most, in perchlorates, where our DFT code's match a calculation with all the electrons."}, "notes": ["A Bader charge is not an oxidation state: in a salt it's usually smaller, and in an alloy it also counts how the atoms share the space.", "Our own script averages the atoms' charges, and gives any maximum of the density on a bond between two like atoms of a non-metal or metalloid to those atoms.", "The remaining notes are on the crystal's structure and ground state.", "The gap in r²SCAN+rVV10 is typically 20 to 30% too narrow, by our tests."], "structure": {"cell": {"a": 4.47, "c": 7.723}, "sites": [["Ba", "1a", 0, 0, 0], ["Mg", "2d", "1/3", "2/3", 0.3772], ["As", "2d", "1/3", "2/3", 0.7265]], "relaxed_in": "r²SCAN+rVV10", "starting_structure": "a calculated one from the Materials Project"}, "values": {"mean_charges_e": {"Ba": 1.33, "Mg": 1.58, "As": -2.25}, "mean_basin_volumes_Å3": {"Ba": 27.9, "Mg": 7.2, "As": 45.6}}, "ground_state": {"method": "r²SCAN+rVV10", "program": "our DFT code", "energy_above_hull_meV_per_atom": 0, "magnetic_order": "none"}, "run_times": {"this_property": ["Our DFT code, r²SCAN+rVV10 single point with Bader charges (5 atoms, 375 k-points): 6 s on 4 vCPUs (AMD EPYC)."]}}